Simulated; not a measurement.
{"formula": "Cr2C", "space_group": "Pnma", "property": "magnetic ground state among collinear orders", "method": {"name": "r²SCAN", "program": "dft", "known_error": "On metals of V to Ni other than oxides and halides in our tests, it told rightly whether a magnet has a net moment or is an antiferromagnet in 82 of 96, made strong magnets' net moments 14% too large on average, and gave moments to 13 of 22 that have no magnetic order. Its competing phases and elements may have used any of our builds. Put on one zero, their energies agreed within 0.13 meV per atom in nine of ten, but about one magnetic run in fifty ended in another state."}, "notes": ["The moments are spins alone, and a site's is that within a sphere whose radius is about 0.4 of its atom's shortest bond.", "A label such as Cr1 counts that element's sites, in the structure's order.", "r²SCAN puts the magnetic metals Cr, Fe and Co too low in energy beside many of their compounds, so one that has been made can seem unstable, most of all where that element is among its competing phases.", "Plain r²SCAN's moments in the antiferromagnetic metals that we tested were about right where the measured ones are large, but 1 to 2 μB too high where those are about 2 μB or less. Plain r²SCAN also gives moments, small or large, to many metals that have no magnetic order."], "caution": "Some of these results are doubtful; see the notes after them.", "structure": {"cell": {"a": 9.694, "b": 2.847, "c": 4.354}, "sites": [["Cr", "4c", 0.0478, 0.25, 0.2493], ["Cr", "4c", 0.2001, 0.25, 0.7725], ["C", "4c", 0.372, 0.25, 0.011]], "relaxed_in": "r²SCAN", "starting_structure": "a calculated one from the Open Quantum Materials Database"}, "values": {"magnetic_order": "antiferromagnetic", "kind_of_order_is_decided_in_this_method": true, "net_moment_μB_per_formula_unit": 0.0, "site_moments_μB": {"Cr1": [1.31, -1.31], "Cr2": [1.12, -1.12], "C": [0.07, -0.07]}, "list_of_orders": [{"order": "the ground state's order (spins opposed in all of the Cr1–Cr2 pairs at 2.55 Å, all at 2.71 Å, half of the other Cr1–Cr1 pairs at 2.76 Å and none of the Cr1–Cr2 pairs at 3.96 Å)", "energy_meV_per_magnetic_atom": -68}, {"order": "spins opposed in all of the Cr1–Cr2 pairs at 2.55 Å, all at 2.71 Å, half of the other Cr1–Cr1 pairs at 2.76 Å and all of the Cr1–Cr2 pairs at 3.96 Å", "energy_meV_per_magnetic_atom": -48}, {"order": "spins opposed in all of the Cr1–Cr2 pairs at 2.55 Å, all at 2.71 Å, all of the other Cr1–Cr1 pairs at 2.76 Å and none of the Cr1–Cr2 pairs at 3.96 Å", "energy_meV_per_magnetic_atom": -47}, {"order": "no moments", "energy_meV_per_magnetic_atom": 0}]}, "ground_state": {"method": "r²SCAN", "program": "dft", "energy_above_hull_meV_per_atom": 51}, "notes_on_the_results": {"notes": ["By their coarse meshes of k-points, the list's energies can be several meV off.", "Another structure of this formula, one built by analogy with a form of V₂C, in space group Pbcn, lies 46 meV per atom below the crystal.", "Spins are opposed in all of the Cr1–Cr2 pairs at 2.55 Å and in all at 2.71 Å.", "This is the lowest state found from 70 collinear starts. The list's distances and energies, per Cr, are from rougher runs with fewer k-points, on one structure close to the final one. With the two compared states relaxed and with the full k-points, this state lies 46 meV per Cr below the state without moments. The list leaves out further states, from −46 up.", "In its magnetic order, a distortion strains the crystal by up to 0.8%, which is averaged out in the structure that is given."]}}